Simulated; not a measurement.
{"formula": "Ni4RhGa5", "space_group": "P4/mmm", "property": "relaxed structure and formation energy", "method": {"name": "r²SCAN", "program": "dft", "known_error": "On alloys and other crystals with few anions or none in our tests, it missed measured formation enthalpies by 0.05 eV per atom and volumes by 1.5% on average. Its competing phases and elements may have used any of our builds. Put on one zero, their energies agreed within 0.13 meV per atom in nine of ten, but about one magnetic run in fifty ended in another state."}, "notes": ["A learned potential took the relaxation's first steps, and DFT finished it. No distortion of lower symmetry was looked for, except any that an order of spins or orbitals brings, so the crystal may be unstable against one.", "The hull is built from a list of measured and predicted phases of these elements, in the same method. Most of those were relaxed by a learned potential and then loosely by DFT, which in a few left the potential's cell as it was.", "In our tests the cohesive energies of 22 transition metals missed by 0.4 eV per atom on average, and a compound carries its elements' errors in proportion.", "The states at the Fermi level are averaged over about 0.1 eV.", "A label such as Ni1 counts that element's sites, in the structure's order.", "The formation energy is relative to ferromagnetic fcc Ni, fcc Rh and α-Ga.", "Our list of phases has no other structure of this formula, so none was compared."], "structure": {"cell": {"a": 2.908, "c": 14.492}, "sites": [["Ni", "2g", 0, 0, 0.2062], ["Ni", "2g", 0, 0, 0.4023], ["Rh", "1a", 0, 0, 0], ["Ga", "1d", 0.5, 0.5, 0.5], ["Ga", "2h", 0.5, 0.5, 0.1091], ["Ga", "2h", 0.5, 0.5, 0.3045]], "relaxed_in": "r²SCAN", "before_relaxation": {"source": "a calculated one from the Alexandria database", "space_group": "P4/mmm", "cell": {"a": 2.947, "c": 14.685}, "sites": [["Ni", "2g", 0, 0, 0.2061], ["Ni", "2g", 0, 0, 0.4023], ["Rh", "1a", 0, 0, 0], ["Ga", "1d", 0.5, 0.5, 0.5], ["Ga", "2h", 0.5, 0.5, 0.109], ["Ga", "2h", 0.5, 0.5, 0.3046]]}}, "values": {"formation_energy_eV_per_atom": -0.424, "energy_above_hull_meV_per_atom": 43, "cohesive_energy_eV_per_atom": 4.25, "band_gap_eV": 0.0, "states_at_fermi_level_per_eV_per_atom": 0.39, "unenhanced_sommerfeld_coefficient_mJ_per_K2_per_mol_of_atoms": 0.91, "density_g_per_cm3": 9.3, "volume_Å3_per_atom": 12.26, "magnetic_order": "none", "dimensions_of_bonding": 3, "is_polar": false, "nearest_neighbours_Å": {"Ni–Ga": 2.49, "Rh–Ga": 2.59}, "neighbours": {"Ni1": "8 Ga (4 at 2.49 and 4 at 2.50 Å), 5 Ni (1 at 2.84 and 4 at 2.91 Å) and 1 Rh at 2.99 Å", "Ni2": "8 Ga at 2.50 Å and 6 Ni (1 at 2.83, 1 at 2.84 and 4 at 2.91 Å)", "Rh": "8 Ga at 2.59 Å, 4 Rh at 2.91 Å and 2 Ni at 2.99 Å", "Ga1": "8 Ni at 2.50 Å and 6 Ga (2 at 2.83 and 4 at 2.91 Å)", "Ga2": "4 Ni at 2.49 Å, 4 Rh at 2.59 Å and 5 Ga (1 at 2.83 and 4 at 2.91 Å)", "Ga3": "8 Ni at 2.50 Å and 6 Ga (2 at 2.83 and 4 at 2.91 Å)"}, "lowest_mixture_of_other_formulas": [{"formula": "NiGa", "space_group": "P6/mmm", "share_of_atoms": 0.8, "formation_energy_eV_per_atom": -0.402, "structure_is_by_analogy": true}, {"formula": "RhGa", "space_group": "Pm-3m", "share_of_atoms": 0.2, "formation_energy_eV_per_atom": -0.727, "structure_is_from": "the Materials Project"}], "energy_above_that_mixture_meV_per_atom": 43}, "notes_on_the_results": {"notes": ["The NiGa in the mixture lies 41 meV per atom below a measured form, which is in space group Pm-3m (COD 1523760).", "No lower state came from starting with parallel or opposed spins."]}, "run_times": {"relaxation_and_ground_state": ["The learned potential PET-OMat, first guess at the structure, which DFT may not use (10 atoms): 7 s on 4 vCPUs (Intel Xeon).", "r²SCAN single point, 11 runs: from 7 s (10 atoms, 288 k-points, light settings) to 33 s (20 atoms, 144 k-points, spin-polarised, light settings) on 4 vCPUs, summing to 3.2 min.", "r²SCAN relaxation (10 atoms, 324 k-points, 5 steps): 19 s on 4 vCPUs (Intel Xeon).", "r²SCAN single point with band energies (10 atoms, 392 k-points, bands at 198 k-points): 11 s on 16 vCPUs (AMD EPYC).", "Together these used 18 vCPU-minutes."]}}